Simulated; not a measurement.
{"formula": "Ca3BN3", "space_group": "P6_3/m", "property": "phonon spectrum", "method": {"name": "harmonic phonons by finite displacements in r²SCAN", "program": "The DFT code for the forces and phonopy 4.13 for the interpolation, with our own scripts for the force constants and sums", "known_error": "In our tests of r²SCAN on insulators without moments, the highest optical frequency at Γ, without any longitudinal shift, was typically 1.3% from the measured one (91 crystals) and the entropy at 298 K 1.2% (62), with nine in ten within about 6 and 4%, but one soft polar mode was 30% too low."}, "notes": ["The force constants are from frozen waves at 4 distinct wavevectors, on a superlattice that is at least 9 Å across.", "The LO–TO splitting is from Born charges and ε∞ found by perturbation theory with r²SCAN.", "The optical frequencies at Γ are without the shift of the longitudinal modes.", "On a superlattice under 10 Å across the displacements may be off by 5% or more, since it has few of the long waves on which they rest.", "The sums over the modes are given whether or not the crystal survives to each temperature, and leave out anharmonicity and thermal expansion.", "An instability between the calculated wavevectors could be missed, as could a weak one to a uniform strain.", "The Debye temperature is that of a Debye spectrum with the same mean frequency, and can lie far from the usual one, which rests on the sound waves.", "The dispersion's lines are in the reciprocal axes of the conventional cell, and run from Γ up to the wave that doubles the primitive cell. A point with * is interpolated, which is least sure for the lowest branches, and can make a real mode imaginary. At ζ = 0 the longitudinal modes have their shift for that direction. On a superlattice under 10 Å across, a low mode with * can be off by half or more, as one was in our test of HfVGe.", "The remaining notes are on the crystal's structure and ground state.", "The gap in r²SCAN is typically 20 to 30% too narrow, by our tests."], "caution": "The crystal's structure or ground state is in some doubt; see the notes after the results.", "structure": {"cell": {"a": 6.781, "c": 4.948}, "sites": [["Ca", "6h", 0.3658, 0.0769, 0.25], ["B", "2c", "1/3", "2/3", 0.25], ["N", "6h", 0.1216, 0.6915, 0.25]], "relaxed_in": "r²SCAN", "starting_structure": "a calculated one from the Alexandria database"}, "values": {"has_imaginary_modes": false, "highest_frequency_cm-1": 948, "optical_frequencies_at_gamma_cm-1": [166, 169, 169, 191, 191, 199, 199, 224, 245, 245, 251, 251, 267, 273, 277, 293, 304, 304, 330, 330, 333, 333, 338, 341, 341, 460, 478, 633, 633, 639, 639, 723, 725, 744, 750, 865, 865, 865, 865], "highest_longitudinal_frequency_at_gamma_cm-1": 948, "frequencies_at_zone_boundary_cm-1": {"M": [92, 102, 111, 121, 135, 152, 183, 185, 202, 217, 223, 228, 250, 254, 256, 266, 275, 284, 289, 291, 302, 338, 343, 343, 344, 344, 387, 403, 470, 476, 610, 624, 637, 639, 724, 724, 751, 754, 850, 872, 908, 944], "A": [119, 119, 119, 119, 174, 174, 174, 174, 210, 210, 224, 224, 270, 270, 276, 276, 276, 276, 334, 334, 334, 334, 357, 357, 357, 357, 409, 409, 474, 474, 640, 640, 640, 640, 728, 728, 748, 748, 853, 853, 853, 853], "L": [134, 134, 147, 147, 164, 164, 187, 187, 194, 194, 206, 206, 231, 231, 266, 266, 298, 298, 321, 321, 333, 333, 375, 375, 387, 387, 411, 411, 478, 478, 617, 617, 633, 633, 726, 726, 754, 754, 862, 862, 878, 878]}, "dispersion_cm-1": {"(ζ, 0, 0)": {"ζ = 0": [0, 0, 0, 166, 169, 169, 191, 191, 199, 199, 224, 245, 245, 251, 254, 267, 273, 277, 293, 304, 304, 330, 330, 333, 338, 341, 341, 442, 460, 478, 633, 633, 639, 652, 723, 725, 744, 750, 865, 865, 865, 948], "ζ = 1/4*": [54, 55, 93, 139, 156, 165, 179, 192, 203, 220, 225, 227, 234, 251, 266, 271, 274, 277, 288, 299, 303, 335, 338, 338, 342, 342, 357, 428, 464, 478, 620, 631, 637, 646, 723, 725, 747, 752, 852, 869, 893, 946], "ζ = 1/2": [92, 102, 111, 121, 135, 152, 183, 185, 202, 217, 223, 228, 250, 254, 256, 266, 275, 284, 289, 291, 302, 338, 343, 343, 344, 344, 387, 403, 470, 476, 610, 624, 637, 639, 724, 724, 751, 754, 850, 872, 908, 944]}, "(ζ, ζ, 0)": {"ζ = 0": [0, 0, 0, 166, 169, 169, 191, 191, 199, 199, 224, 245, 245, 251, 254, 267, 273, 277, 293, 304, 304, 330, 330, 333, 338, 341, 341, 442, 460, 478, 633, 633, 639, 652, 723, 725, 744, 750, 865, 865, 865, 948], "ζ = 1/3*": [107, 107, 115, 123, 123, 130, 188, 194, 194, 216, 240, 240, 244, 244, 245, 252, 288, 288, 289, 289, 300, 340, 340, 345, 354, 377, 377, 381, 474, 474, 602, 629, 636, 636, 724, 724, 754, 754, 845, 893, 893, 945], "ζ = 1/2": [92, 102, 111, 121, 135, 152, 183, 185, 202, 217, 223, 228, 250, 254, 256, 266, 275, 284, 289, 291, 302, 338, 343, 343, 344, 344, 387, 403, 470, 476, 610, 624, 637, 639, 724, 724, 751, 754, 850, 872, 908, 944]}, "(0, 0, ζ)": {"ζ = 0": [0, 0, 0, 166, 169, 169, 191, 191, 199, 199, 224, 245, 245, 251, 251, 267, 277, 293, 304, 304, 330, 330, 333, 333, 338, 341, 341, 460, 471, 478, 633, 633, 639, 639, 725, 728, 744, 750, 865, 865, 865, 865], "ζ = 1/4*": [61, 61, 128, 154, 154, 181, 183, 183, 189, 189, 227, 261, 263, 263, 264, 264, 267, 291, 322, 322, 334, 334, 336, 336, 353, 353, 358, 452, 465, 479, 635, 635, 640, 640, 726, 728, 745, 749, 859, 859, 859, 859], "ζ = 1/2": [119, 119, 119, 119, 174, 174, 174, 174, 210, 210, 224, 224, 270, 270, 276, 276, 276, 276, 334, 334, 334, 334, 357, 357, 357, 357, 409, 409, 474, 474, 640, 640, 640, 640, 728, 728, 748, 748, 853, 853, 853, 853]}}, "density_of_states": {"bin_width_cm-1": 50, "percent_of_modes": [0, 2, 7, 11, 12, 11, 13, 8, 3, 5, 0, 0, 10, 0, 6, 4, 1, 7, 2]}, "mean_frequency_cm-1": 406, "mean_frequency_by_element_cm-1": {"Ca": 228, "B": 698, "N": 486}, "debye_temperature_of_the_mean_frequency_K": 778, "widest_gap_cm-1": 122, "branch_groups": [{"branches": 30, "range_cm-1": [0, 480], "kinetic_energy_percent": {"Ca": 60, "N": 36}}, {"branches": 4, "range_cm-1": [602, 652], "kinetic_energy_percent": {"N": 96}}, {"branches": 2, "range_cm-1": [723, 728], "kinetic_energy_percent": {"B": 78, "N": 22}}, {"branches": 2, "range_cm-1": [744, 756], "kinetic_energy_percent": {"N": 99}}, {"branches": 4, "range_cm-1": [845, 948], "kinetic_energy_percent": {"B": 74, "N": 26}}], "zero_point_energy_meV_per_atom": 75.4, "vibrational_free_energy_meV_per_atom": {"50 K": 75, "100 K": 74, "200 K": 67, "298 K": 53, "600 K": -25, "1000 K": -182}, "vibrational_entropy_J_per_K_mol_atoms": {"50 K": 0.7, "100 K": 3.4, "200 K": 10.6, "298 K": 17.1, "600 K": 31.5, "1000 K": 43.4}, "isochoric_heat_capacity_J_per_K_mol_atoms": {"50 K": 1.8, "100 K": 6.8, "200 K": 14.1, "298 K": 18.0, "600 K": 22.6, "1000 K": 24.0}, "isochoric_specific_heat_at_298_K_J_per_g_K": 0.729, "mean_on_site_force_constant_N_per_m": {"Ca": 141, "B": 346, "N": 229}, "rms_displacement_along_one_axis_at_298_K_Å": {"Ca": 0.08, "B": 0.076, "N": 0.081}, "rms_displacement_along_one_axis_at_0_K_Å": {"Ca": 0.047, "B": 0.054, "N": 0.057}, "rms_displacement_by_axis_at_298_K_Å": {"Ca": {"c": 0.08, "perpendicular to c": 0.081}, "B": {"c": 0.07, "perpendicular to c": 0.078}, "N": {"c": 0.087, "perpendicular to c": 0.079}}}, "ground_state": {"method": "r²SCAN", "program": "dft", "energy_above_hull_meV_per_atom": 78, "magnetic_order": "none"}, "notes_on_the_results": {"notes": ["The zone's boundary is listed only where a wave doubles the cell. The softest mode there has 77% of its kinetic energy on Ca and 19% on N, and moves the atoms mostly perpendicular to c. Ca moves furthest.", "The remaining notes are on the crystal's structure and ground state.", "The crystal lies 78 meV per atom above another structure of this formula, a measured one (COD 1511018) in space group P4/mmm."]}, "run_times": {"this_property": ["r²SCAN single point (14 atoms, 288 k-points): 18 s on 4 vCPUs (Intel Xeon).", "r²SCAN single point, 39 runs: from 9 s (14 atoms, 288 k-points) to 43 s (28 atoms, 144 k-points) on 16 vCPUs, summing to 15 min.", "r²SCAN DFPT permittivity and Born charges with their ground state (14 atoms, 96 k-points, further k-points of its own for the field's response): 17 s on 16 vCPUs (AMD EPYC).", "phonopy, phonon spectrum and thermal properties from given force constants (14 atoms): 8 s on 4 vCPUs (Intel Xeon).", "phonopy, phonon density of states from given force constants (14 atoms): 4 s on 4 vCPUs (Intel Xeon).", "phonopy, phonon dispersion from given force constants (14 atoms): 1 s on 4 vCPUs (Intel Xeon).", "Together these used 4.2 vCPU-hours."]}}